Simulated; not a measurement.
{"series": "Gases through monolayer 1H-MoS₂ with a vacancy of one Mo and three of its S neighbours (cut from the upper face)", "what_changes": "the gas", "about": "These values are gathered from the members' own records, and the series may have further members that aren't given here. A pair of members is compared in the methods that have both. The methods disagree on it if two put it in opposite orders, each by more than any stated margin, and it's otherwise too close to tell if one is within that margin. Signs are counted likewise. A percentage is null where the mean size is within the margin. Agreement between methods doesn't show that they're right.", "quantities": [{"quantity": "the highest saddle on the lowest way through that was found, over the free gas and the empty sheet (negative where it's no barrier to a molecule that comes from the gas), in eV", "methods_and_checks": ["Plane-wave PAW DFT in VASP 6.6.1, on a neutral, free-standing sheet. r²SCAN+rVV10 (in TaS₂ and NbS₂, rev-vdW-DF2) relaxed the minima and paths, which the learned potential PET-MAD-S 1.6 proposed, and the other functionals are single points at its structures. Energies are static, with no zero-point terms. This kind missed four of its five marks against measurements, in r²SCAN+rVV10, one of them only for want of two rates. The barriers out of bilayer silica's cage for Ar, Kr and Xe are 1% under, 11% over and 22% over those that we infer from release temperatures on Ru (Zhong et al., Adv. Funct. Mater. 29, 1806583), so their rise from Ar to Xe is 57% too steep. Ten wells on graphene are 19% deeper in all than values scaled from graphite's, and neon's twice as deep. Three wells' heights are within 4%. Of twelve measured limits on rates through perfect sheets, ten are met, and for two we have no rate. We found no measured barrier for a known vacancy, boundary or hole, so those are unchecked. The search can miss a lower path or minimum. Eight random cases were searched again, harder and from another seed: seven gave the same within 2 meV, and one a top 16% higher. In cells 1.8 times as large, three cases on graphene and h-BN had tops and wells within 7%. The other functionals are at the main one's lattice constant, so part of their spread is strain. In graphene and h-BN, RPBE gains about 0.8 eV for each Å by which the sheet's bonds lengthen in all, which can be most of a low barrier, and rev-vdW-DF2 a third of that. On the chalcogenides that turns the relaxations' noise into up to 0.01 eV, or all of helium's well. "], "members": [{"member": "H₂", "note": "There is no barrier to give, as the learned potential found no way on which the gas came through whole and left the sheet's atoms in their places. DFT didn't test that. The search met a minimum in which the gas has bonded to the sheet, 0.19 eV over the free gas in r²SCAN+rVV10, which includes any change in the sheet's own form. The barrier to that wasn't calculated."}, {"member": "He", "r²SCAN+rVV10": 2.04, "HSE06+D3(BJ)": 2.02, "rev-vdW-DF2": 1.92, "RPBE+D3(0)": 2.01}, {"member": "H₂O", "note": "The gas bonds to the opening on its way, so it may stay there, and block it or react further, instead of passing. The search met a minimum in which the gas has broken, 1.44 eV under the free gas in r²SCAN+rVV10, which includes any change in the sheet's own form. The barrier to that wasn't calculated. Another proposed path gave no reliable top, and could be lower.", "r²SCAN+rVV10": 1.68, "HSE06+D3(BJ)": 1.53, "rev-vdW-DF2": 1.82, "RPBE+D3(0)": 2.14}, {"member": "HF", "note": "There is no barrier to give, as the learned potential found no way on which the gas came through whole and left the sheet's atoms in their places. DFT didn't test that. The search met a minimum in which the gas has broken, 0.57 eV under the free gas in r²SCAN+rVV10, which includes any change in the sheet's own form. The barrier to that wasn't calculated."}, {"member": "Ne", "r²SCAN+rVV10": 2.6, "HSE06+D3(BJ)": 2.48, "rev-vdW-DF2": 2.76, "RPBE+D3(0)": 2.92}, {"member": "N₂", "note": "There is no barrier to give, as the learned potential found no way on which the gas came through whole and left the sheet's atoms in their places. DFT didn't test that. The search met a minimum in which the gas has bonded to the sheet, 0.00 eV over the free gas in r²SCAN+rVV10, which includes any change in the sheet's own form. The barrier to that wasn't calculated."}, {"member": "O₂", "note": "There is no barrier to give, as the learned potential found no way on which the gas came through whole and left the sheet's atoms in their places. DFT didn't test that. The search met a minimum in which the gas has broken, 4.07 eV under the free gas in r²SCAN+rVV10, which includes any change in the sheet's own form. The barrier to that wasn't calculated."}, {"member": "Ar", "note": "At the path's start one of the sheet's atoms has gone over to its other face, so the well there is of another form of the opening, and isn't given. The path's images include that atom's move, which the gas needn't cause.", "r²SCAN+rVV10": 4.04, "HSE06+D3(BJ)": 3.79, "rev-vdW-DF2": 4.07, "RPBE+D3(0)": 4.33}], "agreement": {"margin": 0.05, "all methods": {"on_each_member's_sign": {"agree": 4, "disagree": 0}, "on_each_pair's_order": {"agree": 5, "disagree": 1}}, "HSE06+D3(BJ) against r²SCAN+rVV10": {"on_each_member's_sign": {"agree": 4, "disagree": 0}, "on_each_pair's_order": {"agree": 6, "disagree": 0}, "mean_difference": -0.135, "mean_absolute_difference_as_percent_of_the_mean_size": 5.2, "mean_absolute_difference_in_changes_between_members_as_percent_of_their_mean_size": 9.4}, "rev-vdW-DF2 against r²SCAN+rVV10": {"on_each_member's_sign": {"agree": 4, "disagree": 0}, "on_each_pair's_order": {"agree": 6, "disagree": 0}, "mean_difference": 0.0525, "mean_absolute_difference_as_percent_of_the_mean_size": 4.3, "mean_absolute_difference_in_changes_between_members_as_percent_of_their_mean_size": 12.4}, "RPBE+D3(0) against r²SCAN+rVV10": {"on_each_member's_sign": {"agree": 4, "disagree": 0}, "on_each_pair's_order": {"agree": 5, "disagree": 1}, "mean_difference": 0.26, "mean_absolute_difference_as_percent_of_the_mean_size": 10.6, "mean_absolute_difference_in_changes_between_members_as_percent_of_their_mean_size": 19.6}}}, {"quantity": "the lowest unbonded minimum that was found at the opening before any hump of the way through, from above, over the free gas and the empty sheet (negative where it binds), in eV", "methods_and_checks": ["Plane-wave PAW DFT in VASP 6.6.1, on a neutral, free-standing sheet. r²SCAN+rVV10 (in TaS₂ and NbS₂, rev-vdW-DF2) relaxed the minima and paths, which the learned potential PET-MAD-S 1.6 proposed, and the other functionals are single points at its structures. Energies are static, with no zero-point terms. This kind missed four of its five marks against measurements, in r²SCAN+rVV10, one of them only for want of two rates. The barriers out of bilayer silica's cage for Ar, Kr and Xe are 1% under, 11% over and 22% over those that we infer from release temperatures on Ru (Zhong et al., Adv. Funct. Mater. 29, 1806583), so their rise from Ar to Xe is 57% too steep. Ten wells on graphene are 19% deeper in all than values scaled from graphite's, and neon's twice as deep. Three wells' heights are within 4%. Of twelve measured limits on rates through perfect sheets, ten are met, and for two we have no rate. We found no measured barrier for a known vacancy, boundary or hole, so those are unchecked. The search can miss a lower path or minimum. Eight random cases were searched again, harder and from another seed: seven gave the same within 2 meV, and one a top 16% higher. In cells 1.8 times as large, three cases on graphene and h-BN had tops and wells within 7%. The other functionals are at the main one's lattice constant, so part of their spread is strain. In graphene and h-BN, RPBE gains about 0.8 eV for each Å by which the sheet's bonds lengthen in all, which can be most of a low barrier, and rev-vdW-DF2 a third of that. On the chalcogenides that turns the relaxations' noise into up to 0.01 eV, or all of helium's well. "], "members": [{"member": "H₂", "r²SCAN+rVV10": -0.065, "HSE06+D3(BJ)": -0.112, "rev-vdW-DF2": -0.067, "RPBE+D3(0)": -0.081}, {"member": "He", "r²SCAN+rVV10": -0.02, "HSE06+D3(BJ)": -0.042, "rev-vdW-DF2": -0.024, "RPBE+D3(0)": -0.028}, {"member": "HF", "r²SCAN+rVV10": -0.23, "HSE06+D3(BJ)": -0.192, "rev-vdW-DF2": -0.159, "RPBE+D3(0)": -0.146}, {"member": "Ne", "r²SCAN+rVV10": -0.089, "HSE06+D3(BJ)": -0.071, "rev-vdW-DF2": -0.049, "RPBE+D3(0)": -0.048}, {"member": "N₂", "r²SCAN+rVV10": -0.143, "HSE06+D3(BJ)": -0.207, "rev-vdW-DF2": -0.128, "RPBE+D3(0)": -0.142}, {"member": "O₂", "r²SCAN+rVV10": -0.173, "HSE06+D3(BJ)": -0.161, "rev-vdW-DF2": -0.153, "RPBE+D3(0)": -0.129}, {"member": "Ar", "note": "At the path's start one of the sheet's atoms has gone over to its other face, so the well there is of another form of the opening, and isn't given. The path's images include that atom's move, which the gas needn't cause."}], "agreement": {"margin": 0.02, "all methods": {"on_each_member's_sign": {"agree": 5, "disagree": 0, "too_close_to_tell": 1}, "on_each_pair's_order": {"agree": 10, "disagree": 2, "too_close_to_tell": 3}}, "HSE06+D3(BJ) against r²SCAN+rVV10": {"on_each_member's_sign": {"agree": 5, "disagree": 0, "too_close_to_tell": 1}, "on_each_pair's_order": {"agree": 12, "disagree": 2, "too_close_to_tell": 1}, "mean_difference": -0.0108, "mean_absolute_difference_as_percent_of_the_mean_size": 27.9, "mean_absolute_difference_in_changes_between_members_as_percent_of_their_mean_size": 51.8}, "rev-vdW-DF2 against r²SCAN+rVV10": {"on_each_member's_sign": {"agree": 5, "disagree": 0, "too_close_to_tell": 1}, "on_each_pair's_order": {"agree": 13, "disagree": 0, "too_close_to_tell": 2}, "mean_difference": 0.0233, "mean_absolute_difference_as_percent_of_the_mean_size": 21.1, "mean_absolute_difference_in_changes_between_members_as_percent_of_their_mean_size": 35.4}, "RPBE+D3(0) against r²SCAN+rVV10": {"on_each_member's_sign": {"agree": 5, "disagree": 0, "too_close_to_tell": 1}, "on_each_pair's_order": {"agree": 10, "disagree": 1, "too_close_to_tell": 4}, "mean_difference": 0.0243, "mean_absolute_difference_as_percent_of_the_mean_size": 26.9, "mean_absolute_difference_in_changes_between_members_as_percent_of_their_mean_size": 48.7}}}]}